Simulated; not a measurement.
{"formula": "BaSiTeO6", "space_group": "P312", "property": "spin–orbit splittings at the band edges", "method": {"name": "r²SCAN with spin–orbit coupling", "program": "dft", "known_error": "In our tests on 11 semiconductors with no atom heavier than tellurium, r²SCAN's split-off energies were typically 5% under the measured ones (in Carrier and Wei, arXiv:cond-mat/0403409), while its gaps are usually too narrow, and its spin splittings have had only one test against measurement (Sakano et al., arXiv:1205.3005)."}, "notes": ["The bands, and so the gap, were made self-consistent with spin–orbit coupling, with no atom moved.", "Coordinates of k are in the reciprocal axes of the conventional cell.", "The remaining notes are on the crystal's structure and ground state.", "The gap in r²SCAN is typically 20 to 30% too narrow, by our tests."], "structure": {"cell": {"a": 4.98, "c": 5.849}, "sites": [["Ba", "1a", 0, 0, 0], ["Si", "1d", "1/3", "2/3", 0.5], ["Te", "1f", "2/3", "1/3", 0.5], ["O", "6l", 0.0185, 0.3964, 0.6794]], "relaxed_in": "r²SCAN", "starting_structure": "a calculated one, made by putting other elements into a structure from the Materials Project or the Crystallography Open Database and relaxing it with the learned potential PET-OMat"}, "values": {"r²SCAN_gap_without_the_coupling_eV": 4.19, "r²SCAN_gap_with_the_coupling_eV": 4.18, "valence_top_at": "near k = (0.17, 0.16, 0.09)", "conduction_bottom_at": "Γ", "valence_spin_splitting_meV": 9, "conduction_spin_splitting_meV": 0, "conduction_spin_splitting_coefficient_α_eV_Å": "under 0.05"}, "ground_state": {"method": "r²SCAN", "program": "dft", "energy_above_hull_meV_per_atom": 18, "magnetic_order": "none"}, "notes_on_the_results": {"notes": ["Without the coupling, neither edge is a threefold level that lies clear of the other bands, so no split-off energy is given.", "Spins at the valence edge: the band's two branches lie 9.4 meV apart. The edge is a valley away from the k-points at which time reversal makes them meet, so it has no linear coefficient. Of such points the band comes nearest to the edge at L, 92 meV lower, near which its branches part by 2αk, with α of 0.13 eV Å roughly along [0 1 0] and next to nothing across it.", "Spins at the conduction edge: the band's two branches lie within 1 meV of each other. Near Γ they have no splitting that is linear in k, or one with a coefficient under 0.05 eV Å."]}, "run_times": {"this_property": ["r²SCAN+SOC single point with band energies (9 atoms, 81 k-points, with a search for the band edges over many further k-points): 16 s on 16 vCPUs (AMD EPYC)."]}}